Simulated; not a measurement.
{"formula": "SrNi2Sb2", "space_group": "I4/mmm", "property": "surface energy and work function", "of": {"face": "(1 0 1)", "termination": "Sb, with Ni at 0.45 Å beneath it as cut"}, "method": {"name": "r²SCAN on a slab", "program": "dft", "known_error": "In our r²SCAN tests, work functions were 0.2 eV too low on average and up to 0.7 (37 faces of 16 crystals), and five elements' mean surface energies within 21% of measurement; compounds' are untested."}, "notes": ["The slab has no spin, so any moment that Ni would take up at the face is left out.", "The surface stress is rough: in our test on one face of a metal, it went from 0.8 to 1.9 N/m with the mesh and the thickness.", "The cut breaks 15.4 Sr–Sb (3.49 Å), 7.7 Ni–Sb (2.51 Å), 7.7 Sr–Ni (3.50 Å) and 3.9 Sb–Sb (3.05 Å) bonds per nm², for the two new faces together.", "The slab is bare and stoichiometric. A learned potential (PET-OMat) chose its cut and starting positions, from which r²SCAN relaxed it, with its middle held. A reconstruction may have been missed, and no other thickness was tried.", "The values leave out spin–orbit coupling."], "structure": {"cell": {"a": 4.433, "c": 10.82}, "sites": [["Sr", "2a", 0, 0, 0], ["Ni", "4d", 0, 0.5, 0.25], ["Sb", "4e", 0, 0, 0.359]], "relaxed_in": "r²SCAN", "starting_structure": "a calculated one from the Materials Project", "slab": {"atoms": 20, "thickness_A": 16.4, "surface_cell": {"a": 4.43, "b": 6.25, "gamma": 110.8}}}, "values": {"surface_energy_J_per_m2": 0.8, "work_function_eV": 4.5, "tensile_surface_stress_averaged_over_directions_N_per_m": 1.6, "outer_atoms_move_out_from_slab_middle_A": {"Sb": 0.2}}, "ground_state": {"method": "r²SCAN", "program": "dft", "energy_above_hull_meV_per_atom": 12, "magnetic_order": "none"}, "notes_on_the_results": {"notes": ["Another cut of this face gives 0.81 J/m².", "The remaining notes are on the crystal's structure and ground state.", "The crystal lies 12 meV per atom above another structure of this formula, one from our own calculations in space group C2/m."]}, "run_times": {"this_property": ["The learned potential PET-OMat, first guess at the structure, which DFT may not use (5 atoms): 7 s on 4 vCPUs (AMD EPYC).", "The learned potential PET-OMat, screening and relaxations of candidate slabs, 3 runs (at most 112 atoms): from 55 s (1 face) to 3.2 min (12 faces) on 16 vCPUs, summing to 5.2 min.", "r²SCAN relaxation in a fixed cell, 4 runs (cell with vacuum): from 33 s (20 atoms, 81 k-points, 4 steps) to 81 s (40 atoms, 30 k-points, 5 steps) on 16 vCPUs (AMD EPYC), summing to 3.7 min.", "r²SCAN single point, 6 runs: from 38 s (20 atoms, 169 k-points, cell with vacuum) to 1.8 min (40 atoms, 63 k-points, cell with vacuum) on 16 vCPUs (AMD EPYC), summing to 6.5 min.", "r²SCAN single point, 2 runs (5 atoms): 59 s (2,704 k-points) and 91 s (2,184 k-points) on 4 vCPUs (AMD EPYC).", "Together these used 4.3 vCPU-hours.", "These runs were for 4 cuts of its faces together."]}}